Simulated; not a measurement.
{"formula": "Ru5CuAl6", "space_group": "Immm", "property": "relaxed structure and formation energy", "method": {"name": "r²SCAN", "program": "dft", "known_error": "On alloys and other crystals with few anions or none in our tests, it missed measured formation enthalpies by 0.05 eV per atom and volumes by 1.5% on average. Its competing phases and elements may have used one too. Put on one zero, their energies agreed within 0.13 meV per atom in nine of ten, but about one magnetic run in fifty ended in another state."}, "notes": ["A learned potential took the relaxation's first steps, and DFT finished it. No distortion of lower symmetry was looked for, except any that an order of spins or orbitals brings, so the crystal may be unstable against one.", "The hull is built from a list of measured and predicted phases of these elements, in the same method. Most of those were relaxed by a learned potential and then loosely by DFT, which in a few left the potential's cell as it was.", "In our tests the cohesive energies of 22 transition metals missed by 0.4 eV per atom on average, and a compound carries its elements' errors in proportion.", "The states at the Fermi level are averaged over about 0.1 eV.", "A label such as Ru1 counts that element's sites, in the structure's order.", "The formation energy is relative to hcp Ru, fcc Cu and fcc Al.", "Our list of phases has no other structure of this formula, so none was compared."], "structure": {"cell": {"a": 4.194, "b": 6.024, "c": 12.535}, "sites": [["Ru", "2a", 0, 0, 0], ["Ru", "4i", 0, 0, 0.345], ["Ru", "4j", 0.5, 0, 0.1693], ["Cu", "2d", 0.5, 0, 0.5], ["Al", "4h", 0, 0.2673, 0.5], ["Al", "8l", 0, 0.242, 0.1709]], "relaxed_in": "r²SCAN", "before_relaxation": {"source": "a calculated one from the Alexandria database", "space_group": "Immm", "cell": {"a": 4.217, "b": 6.12, "c": 12.593}, "sites": [["Ru", "2a", 0, 0, 0], ["Ru", "4i", 0, 0, 0.3454], ["Ru", "4j", 0.5, 0, 0.169], ["Cu", "2d", 0.5, 0, 0.5], ["Al", "4h", 0, 0.2673, 0.5], ["Al", "8l", 0, 0.242, 0.1711]]}}, "values": {"formation_energy_eV_per_atom": -0.708, "energy_above_hull_meV_per_atom": 0, "cohesive_energy_eV_per_atom": 5.45, "band_gap_eV": 0.0, "states_at_fermi_level_per_eV_per_atom": 0.4, "unenhanced_sommerfeld_coefficient_mJ_per_K2_per_mol_of_atoms": 0.94, "density_g_per_cm3": 7.66, "volume_Å3_per_atom": 13.19, "magnetic_order": "none", "dimensions_of_bonding": 3, "is_polar": false, "nearest_neighbours_Å": {"Ru–Al": 2.52, "Cu–Al": 2.64}, "neighbours": {"Ru1": "8 Al (4 at 2.52 and 4 at 2.59 Å), 4 Ru at 2.98 Å and 2 Cu at 3.01 Å", "Ru2": "8 Al (2 at 2.52 and 6 at 2.62 Å), 2 Cu at 2.86 Å and 4 Ru (2 at 3.02 and 2 at 3.04 Å)", "Ru3": "8 Al (4 at 2.54 and 4 at 2.55 Å) and 6 Ru (2 at 2.98, 2 at 3.02 and 2 at 3.04 Å)", "Cu": "8 Al (4 at 2.64 and 4 at 2.65 Å) and 6 Ru (4 at 2.86 and 2 at 3.01 Å)", "Al1": "6 Ru (4 at 2.52 and 2 at 2.54 Å), 2 Cu at 2.64 Å and 5 Al (1 at 2.80 and 4 at 3.00 Å)", "Al2": "7 Ru at 2.54 to 2.62 Å, 1 Cu at 2.65 Å and 5 Al (2 at 2.89, 1 at 2.92 and 2 at 3.00 Å)"}, "lowest_mixture_of_other_formulas": [{"formula": "Ru3CuAl4", "space_group": "Pmmm", "share_of_atoms": 0.667, "formation_energy_eV_per_atom": -0.694, "structure_is_from": "Alexandria"}, {"formula": "RuAl", "space_group": "Pm-3m", "share_of_atoms": 0.333, "formation_energy_eV_per_atom": -0.712, "structure_is_from": "the Materials Project"}], "energy_above_that_mixture_meV_per_atom": -8}, "notes_on_the_results": {"notes": ["The relaxed crystal is itself among the listed phases, one from Alexandria.", "No lower state came from starting with parallel spins."]}, "run_times": {"relaxation_and_ground_state": ["The learned potential PET-MAD, first guess at the structure, which DFT may not use (12 atoms): 15 s on 4 vCPUs (AMD EPYC).", "r²SCAN single point, 5 runs (12 atoms): from 11 s (192 k-points, light settings) to 23 s (540 k-points) on 4 vCPUs (AMD EPYC), summing to 82 s.", "r²SCAN relaxation (12 atoms, 243 k-points, 6 steps): 12 s on 16 vCPUs (AMD EPYC).", "r²SCAN single point with band energies (12 atoms, 320 k-points, bands at 233 k-points): 15 s on 16 vCPUs (AMD EPYC).", "Together these used 14 vCPU-minutes."]}}